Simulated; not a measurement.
{"material": "Au on Si(001)", "family": "semiconductors under one contact", "design": {"semiconductor": "Si", "face": "(001)", "contact": "Au"}, "name": "Au on Si(001)", "semiconductor": "Si", "semiconductor_face": "(001)", "contact": "Au", "contact_structure": "fcc", "contact_space_group": "Fm-3m", "spin": "none, so any magnetic order is left out", "terminating_element": null, "segregated_element": null, "method": "Periodic cells of alternating semiconductor and contact, each with two interfaces and its own orientation of the contact, which takes the strain. The learned potential PET-MAD chose each cell's endings and arrangement. Our DFT code then relaxed all but the semiconductor's middle in r²SCAN (PAW, 480 eV). A barrier joins r²SCAN's Fermi level to the bulk's HSE06 band edges through the electrostatic potential in that middle, with spin–orbit coupling in the valence edge. It and the interface energy are means of the cell's two interfaces. The interface energy is against the bulk semiconductor and the strained contact, whose strain energy is the learned potential's, at the chemical potentials given, and against the pure element for any added atoms. A relaxation has settled once its forces are under 0.12 eV/Å and the next step promises under 0.03 eV, or once they are under 0.35 eV/Å and two steps have gained under 0.03 eV.", "check_against_measurements": {"summary": "The calculated electron barriers were compared with 84 published values, for cleanly laid metals and a few silicides on 16 semiconductors, and their difference between two semiconductors under one contact was 0.42 eV off (root mean square), or 0.38 eV without two partly finished cases. Diamond, SiC, GaN and ZnO were then set aside, as their barriers had been 0.6 to 1.2 eV off in separate checks of changing the contact, and on the other eleven it was 0.30 eV off, against 0.58 eV for predicting none, with barriers that were 0.16 eV too low on average, and nearly 0.4 eV on ZnS, ZnTe and CdTe. The difference between two contacts on one III–V crystal was worse than predicting none, and so was that between two nitrides or other such compounds on Si or Ge. On Ge, counting a later comparison, six of the seven contacts that were calculated under 0.35 eV measure 0.49 to 0.60. The ordered alloys, InAs, GaSb, AlSb, AlP, BP, BAs, BeTe, CdSe, the polar faces of CdS, compound contacts on any of these but Si and Ge, hole barriers, interface energies and the effect of changing the face are unchecked.", "properties": {"electron barrier": {"bar": "missed, with an error in a change of 0.42 eV, against a bar of 0.40 and 1.50 for predicting no change, once two partly finished cases are counted", "least_change_taken_as_resolved": "0.45 eV"}}, "failed": {"a barrier's change between two contacts on one III–V crystal": "an error in a change of 0.22 eV, against a bar of 0.40 and 0.17 for predicting no change", "a barrier's change between two nitrides or other such compounds on Si or Ge": "an error in a change of 0.36 eV, against a bar of 0.40 and 0.26 for predicting no change"}}, "notes": ["every interface is clean and at 0 K; the search lets the outer 3 to 4 Å of each crystal mix, which for a reactive metal can take up most or all of the contact, as that may be only 11 Å thick", "the search is short and can miss the lowest arrangement, and the barriers have no image lowering or band bending", "VASP supplied the band edges' small steps from the k-mesh to the true extrema, and the spin–orbit shift", "the k-mesh is shifted to leave out the zone's centre, so states at a band's very edge aren't sampled; a negative barrier means that the Fermi level lies in the band, and its size is rough"], "electron_barrier_eV": 0.73, "hole_barrier_eV": 0.39, "hse06_band_gap_eV": 1.12, "interface_energy_J_per_m2": 0.43, "values_are": "means over the cells", "cells_without_a_result": 0, "barrier_standard_error_eV": 0.07, "barrier_standard_error_is": "from the 0.14 eV by which such a contact's cells usually scatter", "chemical_potentials_against_the_elements_eV": {"Si": 0.0, "Au": 0.0}, "cells": [{"contact_face": "(110)", "contact_strains_percent": [-1.1, -6.7], "area_angstrom2": 88.8, "formula": "Au68Si108", "electron_barrier_eV": 0.84, "hole_barrier_eV": 0.28, "interface_energy_J_per_m2": 0.14, "k_mesh": [4, 2, 1], "largest_force_eV_per_angstrom": 0.034, "relaxation_settled": true, "thickest_mixed_layer_angstrom": 0.0, "contact_atoms": 68, "contact_atoms_over_3.6_angstrom_from_the_semiconductors": 40, "structure_from_the_learned_potential": {"lattice_angstrom": [[7.693, 0.0, 0.0], [0.0, 11.539, 0.0], [-0.007, -4.179, 38.96]], "species": ["Au", "Au", "Au", "Au", "Au", "Au", "Au", "Au", "Au", "Au", "Au", "Au", "Au", "Au", "Au", "Au", "Au", "Au", "Au", "Au", "Au", "Au", "Si", "Si", "Si", "Si", "Si", "Si", "Si", "Si", "Si", "Si", "Si", "Si", "Si", "Si", "Si", "Si", "Si", "Si", "Si", "Si", "Si", "Si", "Si", "Si", "Si", "Si", "Si", "Si", "Si", "Si", "Si", "Si", "Si", "Si", "Si", "Si", "Si", "Si", "Si", "Si", "Si", "Si", "Si", "Si", "Si", "Si", "Si", "Si", "Si", "Si", "Si", "Si", "Si", "Si", "Si", "Si", "Si", "Si", "Si", "Si", "Si", "Si", "Si", "Si", "Si", "Si", "Si", "Si", "Si", "Si", "Si", "Si", "Si", "Si", "Si", "Si", "Si", "Si", "Si", "Si", "Si", "Si", "Si", "Si", "Si", "Si", "Si", "Si", "Si", "Si", "Si", "Si", "Si", "Si", "Si", "Si", "Si", "Si", "Si", "Si", "Si", "Si", "Si", "Si", "Si", "Si", "Si", "Si", "Au", "Au", "Au", "Au", "Au", "Au", "Au", "Au", "Au", "Au", "Au", "Au", "Au", "Au", "Au", "Au", "Au", "Au", "Au", "Au", "Au", "Au", "Au", "Au", "Au", "Au", "Au", "Au", "Au", "Au", "Au", "Au", "Au", "Au", "Au", "Au", "Au", "Au", "Au", "Au", "Au", "Au", "Au", "Au", "Au", "Au"], "cartesian_positions_angstrom": [[5.772, 10.052, -16.304], [1.926, 10.052, -16.304], [5.772, 1.439, -16.298], [1.926, 1.439, -16.298], [5.771, 4.334, -16.236], [1.925, 7.151, -16.24], [5.771, 7.151, -16.24], [1.925, 4.334, -16.236], [7.695, 11.51, -14.798], [3.848, 11.51, -14.798], [7.696, 8.656, -14.73], [3.85, 8.656, -14.73], [3.849, 2.826, -14.715], [7.696, 2.826, -14.715], [3.849, 5.746, -14.547], [7.696, 5.746, -14.547], [5.773, 3.971, -13.055], [1.926, 3.971, -13.055], [5.773, 7.573, -13.047], [1.926, 7.573, -13.047], [1.926, 0.008, -12.913], [5.772, 11.547, -12.913], [3.85, 3.868, -11.612], [7.696, 3.868, -11.611], [7.696, 7.683, -11.607], [3.849, 7.683, -11.607], [3.848, 11.547, -11.525], [7.695, 11.547, -11.524], [3.85, 5.774, -10.224], [7.697, 5.774, -10.223], [7.697, 9.597, -10.223], [3.85, 9.597, -10.224], [3.851, 1.957, -10.223], [7.698, 1.957, -10.222], [1.927, 9.605, -8.853], [5.773, 9.606, -8.854], [1.927, 5.774, -8.852], [5.773, 5.774, -8.852], [1.928, 1.945, -8.853], [5.773, 1.944, -8.854], [5.772, 11.544, -7.501], [1.925, 11.544, -7.5], [1.925, 7.692, -7.481], [5.772, 7.692, -7.482], [1.925, 3.857, -7.482], [5.772, 3.857, -7.482], [3.849, 0.0, -6.131], [3.849, 3.848, -6.12], [3.849, 7.692, -6.12], [0.002, 0.0, -6.13], [0.002, 3.848, -6.12], [0.001, 7.692, -6.12], [3.846, 1.923, -4.76], [3.846, 5.77, -4.76], [3.846, 9.616, -4.76], [0.0, 1.923, -4.76], [0.0, 5.77, -4.76], [0.0, 9.616, -4.76], [5.77, 9.616, -3.4], [5.77, 1.923, -3.4], [5.77, 5.77, -3.4], [1.923, 9.616, -3.4], [1.923, 1.923, -3.4], [1.923, 5.77, -3.4], [5.77, 11.539, -2.04], [5.77, 3.846, -2.04], [5.77, 7.693, -2.04], [1.923, 11.539, -2.04], [1.923, 3.846, -2.04], [1.923, 7.693, -2.04], [0.0, 7.693, -0.68], [0.0, 0.0, -0.68], [0.0, 3.846, -0.68], [3.846, 7.693, -0.68], [3.846, 0.0, -0.68], [3.846, 3.846, -0.68], [0.0, 9.616, 0.68], [0.0, 1.923, 0.68], [0.0, 5.77, 0.68], [3.846, 9.616, 0.68], [3.846, 1.923, 0.68], [3.846, 5.77, 0.68], [1.923, 5.77, 2.04], [1.923, 9.616, 2.04], [1.923, 1.923, 2.04], [5.77, 5.77, 2.04], [5.77, 9.616, 2.04], [5.77, 1.923, 2.04], [1.923, 7.693, 3.4], [1.923, 11.539, 3.4], [1.923, 3.846, 3.4], [5.77, 7.693, 3.4], [5.77, 11.539, 3.4], [5.77, 3.846, 3.4], [3.846, 3.846, 4.76], [3.846, 7.693, 4.76], [3.846, 0.0, 4.76], [0.0, 3.846, 4.76], [0.0, 7.693, 4.76], [0.0, 0.0, 4.76], [3.844, 5.769, 6.12], [3.845, 9.614, 6.125], [3.845, 1.923, 6.13], [7.69, 5.769, 6.12], [7.69, 9.614, 6.126], [7.69, 1.923, 6.132], [5.767, 5.767, 7.48], [1.92, 5.767, 7.479], [5.767, 9.606, 7.492], [1.921, 9.606, 7.489], [1.922, 1.92, 7.498], [5.766, 1.92, 7.5], [1.918, 11.526, 8.857], [5.767, 11.526, 8.859], [5.766, 3.856, 8.855], [5.766, 7.678, 8.854], [1.92, 7.678, 8.853], [1.919, 3.856, 8.854], [3.842, 11.516, 10.227], [-0.003, 11.516, 10.229], [7.689, 7.667, 10.224], [3.842, 7.667, 10.224], [7.689, 3.862, 10.224], [3.842, 3.861, 10.224], [-0.005, 1.923, 11.541], [3.841, 1.923, 11.541], [-0.005, 9.584, 11.579], [3.841, 9.585, 11.579], [3.842, 5.764, 11.62], [7.688, 5.765, 11.62], [5.765, 1.95, 12.936], [1.919, 1.95, 12.936], [5.765, 9.494, 12.994], [1.919, 9.494, 12.994], [1.919, 5.815, 13.073], [5.766, 5.815, 13.073], [-0.003, 7.364, 14.585], [3.843, 7.364, 14.585], [3.843, 4.433, 14.646], [-0.004, 4.433, 14.646], [7.69, 10.253, 14.774], [3.843, 10.253, 14.774], [7.689, 1.559, 14.791], [3.842, 1.559, 14.791], [5.765, 5.911, 16.238], [1.919, 5.911, 16.238], [5.766, 8.742, 16.253], [1.92, 8.742, 16.253], [1.919, 3.053, 16.268], [5.765, 3.053, 16.268], [1.919, 0.126, 16.318], [5.766, 0.126, 16.318], [3.841, 7.335, 17.868], [7.687, 7.335, 17.868], [3.841, 10.214, 17.888], [7.688, 10.214, 17.888], [3.841, 1.582, 17.892], [7.688, 1.582, 17.892], [3.841, 4.462, 17.873], [7.687, 4.462, 17.873], [1.917, 8.78, 19.472], [5.764, 8.78, 19.472], [1.918, 0.13, 19.496], [5.764, 0.13, 19.496], [1.918, 3.012, 19.49], [5.764, 3.012, 19.49], [1.917, 5.894, 19.462], [5.764, 5.894, 19.462], [7.687, 10.235, 21.082], [3.841, 10.235, 21.082], [7.687, 1.568, 21.095], [3.84, 1.568, 21.095], [7.688, 4.439, 21.079], [3.841, 4.439, 21.079], [7.688, 7.336, 21.064], [3.841, 7.336, 21.064]]}, "structure_relaxed_in_r2scan": {"lattice_angstrom": [[7.693, 0.0, 0.0], [0.0, 11.539, 0.0], [-0.006, -4.175, 38.835]], "species": ["Au", "Au", "Au", "Au", "Au", "Au", "Au", "Au", "Au", "Au", "Au", "Au", "Au", "Au", "Au", "Au", "Au", "Au", "Au", "Au", "Au", "Au", "Si", "Si", "Si", "Si", "Si", "Si", "Si", "Si", "Si", "Si", "Si", "Si", "Si", "Si", "Si", "Si", "Si", "Si", "Si", "Si", "Si", "Si", "Si", "Si", "Si", "Si", "Si", "Si", "Si", "Si", "Si", "Si", "Si", "Si", "Si", "Si", "Si", "Si", "Si", "Si", "Si", "Si", "Si", "Si", "Si", "Si", "Si", "Si", "Si", "Si", "Si", "Si", "Si", "Si", "Si", "Si", "Si", "Si", "Si", "Si", "Si", "Si", "Si", "Si", "Si", "Si", "Si", "Si", "Si", "Si", "Si", "Si", "Si", "Si", "Si", "Si", "Si", "Si", "Si", "Si", "Si", "Si", "Si", "Si", "Si", "Si", "Si", "Si", "Si", "Si", "Si", "Si", "Si", "Si", "Si", "Si", "Si", "Si", "Si", "Si", "Si", "Si", "Si", "Si", "Si", "Si", "Si", "Si", "Au", "Au", "Au", "Au", "Au", "Au", "Au", "Au", "Au", "Au", "Au", "Au", "Au", "Au", "Au", "Au", "Au", "Au", "Au", "Au", "Au", "Au", "Au", "Au", "Au", "Au", "Au", "Au", "Au", "Au", "Au", "Au", "Au", "Au", "Au", "Au", "Au", "Au", "Au", "Au", "Au", "Au", "Au", "Au", "Au", "Au"], "cartesian_positions_angstrom": [[5.771, 10.039, -16.274], [1.925, 10.039, -16.274], [5.771, 1.458, -16.271], [1.925, 1.458, -16.271], [5.771, 4.341, -16.214], [1.925, 7.152, -16.211], [5.771, 7.152, -16.211], [1.925, 4.341, -16.214], [7.694, 11.515, -14.81], [3.848, 11.515, -14.81], [7.694, 8.671, -14.703], [3.848, 8.671, -14.703], [3.848, 2.826, -14.696], [7.694, 2.826, -14.697], [3.848, 5.749, -14.53], [7.694, 5.749, -14.53], [5.771, 4.026, -13.044], [1.925, 4.026, -13.044], [5.771, 7.507, -13.042], [1.924, 7.507, -13.043], [1.924, 0.009, -12.921], [5.771, 11.549, -12.921], [3.848, 3.864, -11.604], [7.694, 3.864, -11.604], [7.694, 7.675, -11.605], [3.848, 7.675, -11.605], [3.848, 11.542, -11.544], [7.694, 11.542, -11.544], [3.847, 5.77, -10.223], [7.694, 5.77, -10.222], [7.694, 9.596, -10.236], [3.847, 9.596, -10.237], [3.848, 1.947, -10.234], [7.694, 1.947, -10.233], [1.924, 9.602, -8.862], [5.77, 9.602, -8.862], [1.924, 5.771, -8.851], [5.77, 5.771, -8.851], [1.925, 1.941, -8.86], [5.771, 1.941, -8.86], [5.77, 11.541, -7.508], [1.923, 11.54, -7.508], [1.924, 7.692, -7.486], [5.77, 7.692, -7.487], [1.924, 3.851, -7.484], [5.77, 3.851, -7.485], [3.847, 0.0, -6.133], [3.847, 3.848, -6.12], [3.847, 7.692, -6.121], [0.0, 0.0, -6.133], [0.0, 3.848, -6.12], [0.0, 7.692, -6.121], [3.846, 1.923, -4.76], [3.846, 5.77, -4.76], [3.846, 9.616, -4.76], [0.0, 1.923, -4.76], [0.0, 5.77, -4.76], [0.0, 9.616, -4.76], [5.77, 9.616, -3.4], [5.77, 1.923, -3.4], [5.77, 5.77, -3.4], [1.923, 9.616, -3.4], [1.923, 1.923, -3.4], [1.923, 5.77, -3.4], [5.77, 11.539, -2.04], [5.77, 3.846, -2.04], [5.77, 7.693, -2.04], [1.923, 11.539, -2.04], [1.923, 3.846, -2.04], [1.923, 7.693, -2.04], [0.0, 7.693, -0.68], [0.0, 0.0, -0.68], [0.0, 3.846, -0.68], [3.846, 7.693, -0.68], [3.846, 0.0, -0.68], [3.846, 3.846, -0.68], [0.0, 9.616, 0.68], [0.0, 1.923, 0.68], [0.0, 5.77, 0.68], [3.846, 9.616, 0.68], [3.846, 1.923, 0.68], [3.846, 5.77, 0.68], [1.923, 5.77, 2.04], [1.923, 9.616, 2.04], [1.923, 1.923, 2.04], [5.77, 5.77, 2.04], [5.77, 9.616, 2.04], [5.77, 1.923, 2.04], [1.923, 7.693, 3.4], [1.923, 11.539, 3.4], [1.923, 3.846, 3.4], [5.77, 7.693, 3.4], [5.77, 11.539, 3.4], [5.77, 3.846, 3.4], [3.846, 3.846, 4.76], [3.846, 7.693, 4.76], [3.846, 0.0, 4.76], [0.0, 3.846, 4.76], [0.0, 7.693, 4.76], [0.0, 0.0, 4.76], [3.846, 5.769, 6.12], [3.846, 9.614, 6.127], [3.846, 1.922, 6.133], [7.692, 5.769, 6.121], [7.692, 9.614, 6.127], [7.692, 1.922, 6.134], [5.768, 5.764, 7.484], [1.922, 5.764, 7.484], [5.768, 9.608, 7.497], [1.922, 9.608, 7.496], [1.922, 1.916, 7.508], [5.768, 1.916, 7.508], [1.921, 11.522, 8.87], [5.768, 11.523, 8.871], [5.768, 3.854, 8.861], [5.768, 7.677, 8.855], [1.921, 7.678, 8.855], [1.921, 3.854, 8.86], [3.844, 11.514, 10.248], [-0.002, 11.514, 10.249], [7.691, 7.67, 10.228], [3.844, 7.67, 10.227], [7.691, 3.855, 10.235], [3.844, 3.855, 10.235], [-0.003, 1.92, 11.564], [3.844, 1.919, 11.564], [-0.003, 9.58, 11.598], [3.844, 9.58, 11.597], [3.844, 5.766, 11.614], [7.69, 5.766, 11.614], [5.767, 1.983, 12.953], [1.92, 1.983, 12.953], [5.766, 9.406, 13.012], [1.92, 9.406, 13.012], [1.92, 5.82, 13.073], [5.767, 5.82, 13.073], [-0.004, 7.388, 14.586], [3.843, 7.388, 14.586], [3.843, 4.448, 14.664], [-0.003, 4.448, 14.664], [7.689, 10.272, 14.778], [3.843, 10.272, 14.778], [7.69, 1.577, 14.817], [3.843, 1.577, 14.817], [5.766, 5.925, 16.238], [1.919, 5.925, 16.238], [5.766, 8.748, 16.26], [1.919, 8.748, 16.26], [1.92, 3.076, 16.275], [5.766, 3.076, 16.275], [1.92, 0.127, 16.31], [5.766, 0.127, 16.31], [3.842, 7.337, 17.856], [7.689, 7.337, 17.856], [3.842, 10.219, 17.862], [7.689, 10.219, 17.862], [3.843, 1.589, 17.863], [7.689, 1.589, 17.863], [3.842, 4.477, 17.858], [7.689, 4.477, 17.858], [1.919, 8.789, 19.434], [5.766, 8.789, 19.434], [1.919, 0.132, 19.443], [5.766, 0.132, 19.443], [1.919, 3.018, 19.44], [5.766, 3.018, 19.44], [1.919, 5.899, 19.433], [5.766, 5.899, 19.433], [7.689, 10.248, 21.015], [3.842, 10.248, 21.015], [7.688, 1.574, 21.018], [3.842, 1.574, 21.018], [7.688, 4.438, 21.014], [3.842, 4.438, 21.014], [7.689, 7.342, 21.006], [3.842, 7.342, 21.006]]}}, {"contact_face": "(111)", "contact_strains_percent": [3.7, -3.1], "area_angstrom2": 88.8, "formula": "Au70Si96", "electron_barrier_eV": 0.69, "hole_barrier_eV": 0.43, "interface_energy_J_per_m2": 0.54, "k_mesh": [4, 4, 1], "largest_force_eV_per_angstrom": 0.055, "relaxation_settled": true, "thickest_mixed_layer_angstrom": 0.0, "contact_atoms": 70, "contact_atoms_over_3.6_angstrom_from_the_semiconductors": 48, "structure_from_the_learned_potential": {"lattice_angstrom": [[3.846, 7.693, 0.0], [-7.693, 7.693, 0.0], [-4.327, 1.243, 36.239]], "species": ["Au", "Au", "Au", "Au", "Au", "Au", "Au", "Au", "Au", "Au", "Au", "Au", "Au", "Au", "Au", "Au", "Au", "Au", "Au", "Au", "Au", "Au", "Au", "Si", "Si", "Si", "Si", "Si", "Si", "Si", "Si", "Si", "Si", "Si", "Si", "Si", "Si", "Si", "Si", "Si", "Si", "Si", "Si", "Si", "Si", "Si", "Si", "Si", "Si", "Si", "Si", "Si", "Si", "Si", "Si", "Si", "Si", "Si", "Si", "Si", "Si", "Si", "Si", "Si", "Si", "Si", "Si", "Si", "Si", "Si", "Si", "Si", "Si", "Si", "Si", "Si", "Si", "Si", "Si", "Si", "Si", "Si", "Si", "Si", "Si", "Si", "Si", "Si", "Si", "Si", "Si", "Si", "Si", "Si", "Si", "Si", "Si", "Si", "Si", "Si", "Si", "Si", "Si", "Si", "Si", "Si", "Si", "Si", "Si", "Si", "Si", "Si", "Si", "Si", "Si", "Si", "Si", "Si", "Si", "Au", "Au", "Au", "Au", "Au", "Au", "Au", "Au", "Au", "Au", "Au", "Au", "Au", "Au", "Au", "Au", "Au", "Au", "Au", "Au", "Au", "Au", "Au", "Au", "Au", "Au", "Au", "Au", "Au", "Au", "Au", "Au", "Au", "Au", "Au", "Au", "Au", "Au", "Au", "Au", "Au", "Au", "Au", "Au", "Au", "Au", "Au"], "cartesian_positions_angstrom": [[-4.326, 4.811, -14.594], [-3.287, 12.488, -14.576], [0.212, 2.214, -14.538], [-0.134, 7.34, -14.502], [-4.592, 9.915, -14.511], [1.163, 9.908, -14.494], [2.738, 7.35, -14.48], [1.521, 4.762, -14.488], [-2.975, 7.365, -14.472], [-1.442, 4.768, -14.483], [-5.884, 7.371, -14.447], [-1.716, 9.95, -14.46], [0.052, 3.848, -12.23], [-3.218, 3.861, -12.215], [-4.417, 11.541, -12.208], [-4.488, 6.443, -12.091], [-3.471, 14.19, -12.096], [-0.246, 8.879, -12.095], [-3.105, 8.938, -12.065], [-1.163, 1.245, -12.026], [1.303, 6.452, -12.014], [-1.587, 6.399, -11.97], [-5.982, 9.003, -11.935], [-3.84, 5.138, -10.145], [-3.846, 10.248, -10.144], [0.007, 5.207, -10.167], [-0.002, 2.503, -10.156], [-3.853, 12.844, -10.126], [0.015, 10.248, -10.126], [-1.926, 5.691, -8.885], [-5.762, 9.7, -8.883], [-1.917, 9.755, -8.859], [-1.921, 13.329, -8.858], [1.927, 5.68, -8.863], [-1.923, 2.027, -8.857], [-5.769, 7.681, -7.616], [-1.92, 7.711, -7.618], [1.925, 7.698, -7.593], [1.914, 3.841, -7.397], [-1.911, 3.863, -7.393], [-1.922, 11.542, -7.354], [3.852, 7.69, -6.186], [0.002, 3.847, -6.066], [-0.003, 7.695, -6.186], [0.013, 11.541, -6.064], [-3.844, 7.692, -6.194], [-3.857, 11.538, -6.065], [0.0, 1.923, -4.76], [0.0, 5.77, -4.76], [0.0, 9.616, -4.76], [-3.846, 5.77, -4.76], [-3.846, 9.616, -4.76], [-3.846, 13.462, -4.76], [-1.923, 13.462, -3.4], [-5.77, 9.616, -3.4], [1.923, 5.77, -3.4], [1.923, 9.616, -3.4], [-1.923, 5.77, -3.4], [-1.923, 9.616, -3.4], [-5.77, 7.693, -2.04], [-5.77, 11.539, -2.04], [1.923, 7.693, -2.04], [-1.923, 3.846, -2.04], [-1.923, 7.693, -2.04], [-1.923, 11.539, -2.04], [0.0, 11.539, -0.68], [-3.846, 7.693, -0.68], [-3.846, 11.539, -0.68], [3.846, 7.693, -0.68], [0.0, 3.846, -0.68], [0.0, 7.693, -0.68], [-3.846, 5.77, 0.68], [-3.846, 9.616, 0.68], [-3.846, 13.462, 0.68], [0.0, 1.923, 0.68], [0.0, 5.77, 0.68], [0.0, 9.616, 0.68], [1.923, 9.616, 2.04], [-1.923, 5.77, 2.04], [-1.923, 9.616, 2.04], [-1.923, 13.462, 2.04], [-5.77, 9.616, 2.04], [1.923, 5.77, 2.04], [-1.923, 3.846, 3.4], [-1.923, 7.693, 3.4], [-1.923, 11.539, 3.4], [-5.77, 7.693, 3.4], [-5.77, 11.539, 3.4], [1.923, 7.693, 3.4], [3.846, 7.693, 4.76], [0.0, 3.846, 4.76], [0.0, 7.693, 4.76], [0.0, 11.539, 4.76], [-3.846, 7.693, 4.76], [-3.846, 11.539, 4.76], [-0.013, 1.921, 6.063], [0.003, 5.766, 6.188], [-0.002, 9.615, 6.064], [-3.854, 5.772, 6.186], [-3.837, 9.616, 6.063], [-3.846, 13.462, 6.194], [-5.772, 9.615, 7.354], [-1.915, 9.622, 7.394], [1.909, 9.6, 7.393], [-1.926, 5.765, 7.592], [-5.77, 5.785, 7.616], [1.923, 5.752, 7.618], [-1.925, 3.743, 8.857], [-1.926, 7.784, 8.86], [-5.77, 7.827, 8.858], [-5.776, 11.401, 8.859], [-1.93, 11.455, 8.877], [1.928, 7.771, 8.886], [-3.837, 8.314, 10.124], [-0.015, 3.212, 10.124], [0.0, 10.963, 10.155], [-3.843, 10.903, 10.136], [-0.007, 8.258, 10.164], [-0.004, 0.629, 10.146], [-1.671, 12.154, 11.946], [1.623, 7.067, 11.958], [-1.276, 7.015, 12.018], [-2.647, 4.526, 12.021], [-4.555, 12.218, 12.063], [0.274, 4.59, 12.087], [-7.016, 7.02, 12.085], [-4.189, 6.971, 12.098], [-3.234, 9.62, 12.197], [-0.61, 1.914, 12.215], [-0.012, 9.617, 12.227], [1.754, 3.516, 14.457], [-5.618, 6.098, 14.447], [1.481, 8.697, 14.48], [3.014, 6.102, 14.47], [-1.482, 8.705, 14.488], [-2.698, 6.118, 14.479], [-3.062, 11.244, 14.506], [-1.122, 3.558, 14.496], [0.175, 6.128, 14.497], [-0.171, 11.252, 14.535], [-4.367, 8.673, 14.571], [-7.174, 8.655, 14.59], [0.011, 7.811, 16.89], [1.614, 5.237, 16.911], [-4.485, 10.368, 16.93], [-2.857, 7.786, 16.927], [-1.269, 5.235, 16.906], [0.332, 2.677, 16.929], [-5.744, 7.771, 16.94], [-4.156, 5.237, 16.896], [-2.546, 2.666, 16.928], [2.886, 7.792, 16.929], [-3.195, 12.924, 16.89], [-1.592, 10.36, 16.934], [-1.43, 6.927, 19.312], [0.2, 4.344, 19.307], [-5.9, 9.474, 19.326], [-4.297, 6.902, 19.349], [-2.693, 4.354, 19.303], [-1.091, 1.788, 19.349], [-3.326, 14.613, 19.309], [-1.74, 12.047, 19.31], [-0.129, 9.476, 19.342], [1.458, 6.942, 19.298], [-4.617, 12.034, 19.309], [-3.016, 9.478, 19.332]]}, "structure_relaxed_in_r2scan": {"lattice_angstrom": [[3.846, 7.693, 0.0], [-7.693, 7.693, 0.0], [-4.269, 1.159, 36.118]], "species": ["Au", "Au", "Au", "Au", "Au", "Au", "Au", "Au", "Au", "Au", "Au", "Au", "Au", "Au", "Au", "Au", "Au", "Au", "Au", "Au", "Au", "Au", "Au", "Si", "Si", "Si", "Si", "Si", "Si", "Si", "Si", "Si", "Si", "Si", "Si", "Si", "Si", "Si", "Si", "Si", "Si", "Si", "Si", "Si", "Si", "Si", "Si", "Si", "Si", "Si", "Si", "Si", "Si", "Si", "Si", "Si", "Si", "Si", "Si", "Si", "Si", "Si", "Si", "Si", "Si", "Si", "Si", "Si", "Si", "Si", "Si", "Si", "Si", "Si", "Si", "Si", "Si", "Si", "Si", "Si", "Si", "Si", "Si", "Si", "Si", "Si", "Si", "Si", "Si", "Si", "Si", "Si", "Si", "Si", "Si", "Si", "Si", "Si", "Si", "Si", "Si", "Si", "Si", "Si", "Si", "Si", "Si", "Si", "Si", "Si", "Si", "Si", "Si", "Si", "Si", "Si", "Si", "Si", "Si", "Au", "Au", "Au", "Au", "Au", "Au", "Au", "Au", "Au", "Au", "Au", "Au", "Au", "Au", "Au", "Au", "Au", "Au", "Au", "Au", "Au", "Au", "Au", "Au", "Au", "Au", "Au", "Au", "Au", "Au", "Au", "Au", "Au", "Au", "Au", "Au", "Au", "Au", "Au", "Au", "Au", "Au", "Au", "Au", "Au", "Au", "Au"], "cartesian_positions_angstrom": [[-4.355, 4.834, -14.555], [-3.313, 12.505, -14.542], [0.19, 2.231, -14.531], [-0.171, 7.362, -14.514], [-4.625, 9.923, -14.507], [1.164, 9.91, -14.475], [2.701, 7.353, -14.46], [1.502, 4.782, -14.462], [-2.998, 7.384, -14.46], [-1.463, 4.785, -14.457], [-5.908, 7.372, -14.421], [-1.739, 9.969, -14.429], [0.032, 3.831, -12.214], [-3.085, 3.866, -12.206], [-4.538, 11.511, -12.19], [-4.501, 6.419, -12.058], [-3.496, 14.157, -12.076], [-0.274, 8.902, -12.098], [-3.129, 8.945, -12.052], [-1.184, 1.235, -12.028], [1.27, 6.467, -12.02], [-1.607, 6.423, -11.997], [-6.008, 8.979, -11.986], [-3.83, 5.102, -10.114], [-3.842, 10.269, -10.109], [0.012, 5.214, -10.164], [0.015, 2.492, -10.146], [-3.841, 12.806, -10.097], [0.024, 10.269, -10.112], [-1.917, 5.684, -8.878], [-5.756, 9.697, -8.868], [-1.906, 9.757, -8.854], [-1.91, 13.32, -8.849], [1.931, 5.668, -8.858], [-1.912, 2.027, -8.856], [-5.764, 7.673, -7.606], [-1.916, 7.708, -7.614], [1.928, 7.693, -7.592], [1.92, 3.838, -7.387], [-1.901, 3.859, -7.388], [-1.914, 11.538, -7.343], [3.853, 7.688, -6.187], [0.007, 3.846, -6.063], [-0.001, 7.697, -6.188], [0.02, 11.539, -6.061], [-3.839, 7.692, -6.193], [-3.852, 11.538, -6.061], [0.0, 1.923, -4.76], [0.0, 5.77, -4.76], [0.0, 9.616, -4.76], [-3.846, 5.77, -4.76], [-3.846, 9.616, -4.76], [-3.846, 13.462, -4.76], [-1.923, 13.462, -3.4], [-5.77, 9.616, -3.4], [1.923, 5.77, -3.4], [1.923, 9.616, -3.4], [-1.923, 5.77, -3.4], [-1.923, 9.616, -3.4], [-5.77, 7.693, -2.04], [-5.77, 11.539, -2.04], [1.923, 7.693, -2.04], [-1.923, 3.846, -2.04], [-1.923, 7.693, -2.04], [-1.923, 11.539, -2.04], [0.0, 11.539, -0.68], [-3.846, 7.693, -0.68], [-3.846, 11.539, -0.68], [3.846, 7.693, -0.68], [0.0, 3.846, -0.68], [0.0, 7.693, -0.68], [-3.846, 5.77, 0.68], [-3.846, 9.616, 0.68], [-3.846, 13.462, 0.68], [0.0, 1.923, 0.68], [0.0, 5.77, 0.68], [0.0, 9.616, 0.68], [1.923, 9.616, 2.04], [-1.923, 5.77, 2.04], [-1.923, 9.616, 2.04], [-1.923, 13.462, 2.04], [-5.77, 9.616, 2.04], [1.923, 5.77, 2.04], [-1.923, 3.846, 3.4], [-1.923, 7.693, 3.4], [-1.923, 11.539, 3.4], [-5.77, 7.693, 3.4], [-5.77, 11.539, 3.4], [1.923, 7.693, 3.4], [3.846, 7.693, 4.76], [0.0, 3.846, 4.76], [0.0, 7.693, 4.76], [0.0, 11.539, 4.76], [-3.846, 7.693, 4.76], [-3.846, 11.539, 4.76], [-0.021, 1.924, 6.065], [0.001, 5.767, 6.191], [-0.006, 9.616, 6.066], [-3.854, 5.775, 6.19], [-3.84, 9.617, 6.064], [-3.852, 13.464, 6.196], [-5.778, 9.619, 7.349], [-1.918, 9.627, 7.391], [1.902, 9.606, 7.396], [-1.928, 5.773, 7.597], [-5.775, 5.792, 7.614], [1.918, 5.759, 7.619], [-1.934, 3.746, 8.866], [-1.93, 7.8, 8.865], [-5.782, 7.84, 8.858], [-5.785, 11.401, 8.861], [-1.937, 11.46, 8.876], [1.916, 7.782, 8.888], [-3.85, 8.355, 10.11], [-0.022, 3.199, 10.123], [-0.015, 10.982, 10.161], [-3.85, 10.891, 10.119], [-0.013, 8.256, 10.176], [-0.016, 0.67, 10.128], [-1.658, 12.187, 12.014], [1.63, 7.045, 12.015], [-1.249, 7.008, 12.04], [-2.639, 4.544, 12.045], [-4.54, 12.218, 12.07], [0.295, 4.568, 12.109], [-7.019, 7.057, 12.075], [-4.176, 7.011, 12.095], [-3.134, 9.658, 12.205], [-0.752, 1.916, 12.223], [-0.01, 9.641, 12.229], [1.757, 3.523, 14.456], [-5.615, 6.119, 14.447], [1.48, 8.701, 14.48], [3.018, 6.104, 14.484], [-1.485, 8.707, 14.486], [-2.684, 6.134, 14.482], [-3.048, 11.26, 14.531], [-1.143, 3.576, 14.499], [0.19, 6.124, 14.535], [-0.168, 11.256, 14.555], [-4.362, 8.679, 14.568], [-7.167, 8.657, 14.577], [0.019, 7.812, 16.85], [1.623, 5.221, 16.915], [-4.477, 10.369, 16.889], [-2.854, 7.776, 16.911], [-1.256, 5.214, 16.884], [0.34, 2.668, 16.882], [-5.734, 7.76, 16.911], [-4.15, 5.244, 16.849], [-2.539, 2.65, 16.913], [2.897, 7.781, 16.897], [-3.195, 12.919, 16.869], [-1.581, 10.342, 16.922], [-1.407, 6.894, 19.24], [0.215, 4.303, 19.259], [-5.884, 9.451, 19.238], [-4.281, 6.856, 19.297], [-2.68, 4.329, 19.227], [-1.067, 1.751, 19.281], [-3.312, 14.583, 19.252], [-1.722, 12.021, 19.237], [-0.112, 9.425, 19.297], [1.473, 6.912, 19.24], [-4.601, 12.001, 19.269], [-3.006, 9.456, 19.263]]}}, {"contact_face": "(100)", "contact_strains_percent": [4.3, 4.3], "area_angstrom2": 74.0, "formula": "Au51Si86", "electron_barrier_eV": 0.73, "hole_barrier_eV": 0.39, "interface_energy_J_per_m2": 0.46, "rough_electron_barriers_at_the_semiconductors_upper_and_lower_faces_from_the_field_in_its_middle_eV": [0.78, 0.67], "k_mesh": [4, 4, 1], "largest_force_eV_per_angstrom": 0.046, "relaxation_settled": true, "thickest_mixed_layer_angstrom": 1.4, "contact_atoms": 51, "contact_atoms_over_3.6_angstrom_from_the_semiconductors": 29, "structure_from_the_learned_potential": {"lattice_angstrom": [[3.846, 7.693, 0.0], [-7.693, 3.846, 0.0], [4.349, 1.4, 36.881]], "species": ["Au", "Au", "Au", "Au", "Au", "Au", "Au", "Au", "Au", "Au", "Au", "Au", "Au", "Au", "Si", "Si", "Si", "Si", "Si", "Si", "Si", "Si", "Si", "Si", "Si", "Si", "Si", "Si", "Si", "Si", "Si", "Si", "Si", "Si", "Si", "Si", "Si", "Si", "Si", "Si", "Si", "Si", "Si", "Si", "Si", "Si", "Si", "Si", "Si", "Si", "Si", "Si", "Si", "Si", "Si", "Si", "Si", "Si", "Si", "Si", "Si", "Si", "Si", "Si", "Si", "Si", "Si", "Si", "Si", "Si", "Si", "Si", "Si", "Si", "Si", "Si", "Si", "Si", "Si", "Si", "Si", "Si", "Si", "Si", "Si", "Si", "Si", "Si", "Si", "Si", "Si", "Si", "Si", "Si", "Si", "Si", "Si", "Si", "Si", "Au", "Au", "Au", "Au", "Au", "Si", "Au", "Au", "Au", "Au", "Au", "Au", "Au", "Au", "Au", "Au", "Au", "Au", "Au", "Au", "Au", "Au", "Au", "Au", "Au", "Au", "Au", "Au", "Au", "Au", "Au", "Au", "Au", "Au", "Au", "Au", "Au", "Au"], "cartesian_positions_angstrom": [[-5.207, 8.311, -15.474], [1.351, 7.113, -15.493], [-2.497, 9.465, -15.286], [-1.35, 5.948, -15.278], [-3.404, 2.517, -15.201], [-4.31, 5.227, -15.204], [-0.248, 3.315, -15.078], [-7.44, 4.401, -15.076], [-3.202, 7.258, -13.656], [-0.64, 8.155, -13.666], [-5.608, 3.787, -13.124], [-2.075, 3.911, -13.122], [1.666, 3.65, -13.012], [2.184, 7.884, -13.018], [-7.485, 3.867, -11.603], [-0.204, 3.835, -11.599], [-4.135, 7.67, -11.551], [0.287, 7.725, -11.559], [-3.843, 3.85, -11.525], [-0.007, 5.773, -10.27], [-3.834, 9.625, -10.268], [0.005, 1.927, -10.224], [-3.871, 5.778, -10.188], [-3.812, 1.921, -10.19], [1.925, 5.773, -8.883], [-1.916, 5.802, -8.864], [-1.923, 9.593, -8.866], [-5.786, 5.786, -8.826], [-1.898, 1.912, -8.825], [-1.91, 3.863, -7.501], [-5.777, 3.836, -7.5], [1.922, 7.679, -7.483], [1.927, 3.865, -7.484], [-1.922, 7.697, -7.477], [0.002, 7.691, -6.119], [-3.844, 3.847, -6.137], [-3.846, 7.696, -6.119], [-7.692, 3.839, -6.124], [0.002, 3.854, -6.123], [0.0, 9.616, -4.76], [-3.846, 5.77, -4.76], [-3.846, 9.616, -4.76], [0.0, 1.923, -4.76], [0.0, 5.77, -4.76], [1.923, 5.77, -3.4], [-1.923, 1.923, -3.4], [-1.923, 5.77, -3.4], [-1.923, 9.616, -3.4], [-5.77, 5.77, -3.4], [1.923, 7.693, -2.04], [-1.923, 3.846, -2.04], [-1.923, 7.693, -2.04], [-5.77, 3.846, -2.04], [-5.77, 7.693, -2.04], [-3.846, 7.693, -0.68], [-7.693, 3.846, -0.68], [0.0, 3.846, -0.68], [0.0, 7.693, -0.68], [-3.846, 3.846, -0.68], [-3.846, 9.616, 0.68], [0.0, 1.923, 0.68], [0.0, 5.77, 0.68], [0.0, 9.616, 0.68], [-3.846, 5.77, 0.68], [-1.923, 5.77, 2.04], [-1.923, 9.616, 2.04], [-5.77, 5.77, 2.04], [1.923, 5.77, 2.04], [-1.923, 1.923, 2.04], [-1.923, 7.693, 3.4], [-5.77, 3.846, 3.4], [-5.77, 7.693, 3.4], [1.923, 7.693, 3.4], [-1.923, 3.846, 3.4], [0.0, 3.846, 4.76], [0.0, 7.693, 4.76], [-3.846, 3.846, 4.76], [-3.846, 7.693, 4.76], [-3.846, 11.539, 4.76], [-0.02, 5.771, 6.123], [-0.01, 9.619, 6.12], [-3.84, 5.765, 6.12], [-3.829, 9.613, 6.125], [-0.003, 1.922, 6.144], [1.921, 5.766, 7.444], [-5.748, 5.759, 7.492], [-1.951, 1.925, 7.492], [-1.939, 5.767, 7.512], [-1.911, 9.612, 7.514], [-5.738, 7.707, 8.821], [1.887, 7.668, 8.822], [-5.755, 3.847, 8.89], [-1.941, 3.837, 8.887], [-1.924, 7.687, 8.893], [-0.041, 0.091, 10.158], [0.036, 3.742, 10.157], [-3.857, 7.841, 10.231], [0.006, 7.535, 10.235], [-3.846, 3.846, 10.293], [0.17, 9.478, 11.612], [-4.015, 5.907, 11.617], [-3.933, 9.797, 11.65], [0.084, 5.574, 11.651], [-0.004, 1.916, 11.704], [-3.837, 3.843, 13.038], [0.138, 7.425, 13.589], [-1.676, 9.675, 13.688], [-3.966, 7.955, 13.601], [-2.16, 5.689, 13.689], [0.933, 3.773, 13.627], [2.93, 7.739, 13.636], [-5.924, 4.821, 13.807], [-1.763, 2.844, 13.82], [0.002, 1.901, 15.828], [-3.064, 10.552, 15.846], [-3.856, 3.816, 15.711], [1.036, 8.716, 15.825], [1.945, 5.752, 15.419], [-4.852, 6.607, 15.806], [-1.892, 7.679, 15.684], [-0.734, 4.8, 15.823], [2.863, 7.64, 17.765], [-3.848, 8.543, 17.649], [-0.951, 9.567, 17.686], [0.058, 6.758, 17.677], [1.013, 3.822, 17.748], [-5.795, 4.774, 17.759], [-2.832, 5.778, 17.64], [-1.924, 2.911, 17.735], [1.954, 5.666, 19.653], [-4.794, 6.772, 19.729], [-1.885, 7.596, 19.718], [-0.948, 4.878, 19.629], [-0.087, 1.958, 19.723], [-2.893, 10.412, 19.559], [-3.81, 3.933, 19.561], [1.049, 8.587, 19.708]]}, "structure_relaxed_in_r2scan": {"lattice_angstrom": [[3.846, 7.693, 0.0], [-7.693, 3.846, 0.0], [4.353, 1.382, 36.756]], "species": ["Au", "Au", "Au", "Au", "Au", "Au", "Au", "Au", "Au", "Au", "Au", "Au", "Au", "Au", "Si", "Si", "Si", "Si", "Si", "Si", "Si", "Si", "Si", "Si", "Si", "Si", "Si", "Si", "Si", "Si", "Si", "Si", "Si", "Si", "Si", "Si", "Si", "Si", "Si", "Si", "Si", "Si", "Si", "Si", "Si", "Si", "Si", "Si", "Si", "Si", "Si", "Si", "Si", "Si", "Si", "Si", "Si", "Si", "Si", "Si", "Si", "Si", "Si", "Si", "Si", "Si", "Si", "Si", "Si", "Si", "Si", "Si", "Si", "Si", "Si", "Si", "Si", "Si", "Si", "Si", "Si", "Si", "Si", "Si", "Si", "Si", "Si", "Si", "Si", "Si", "Si", "Si", "Si", "Si", "Si", "Si", "Si", "Si", "Si", "Au", "Au", "Au", "Au", "Au", "Si", "Au", "Au", "Au", "Au", "Au", "Au", "Au", "Au", "Au", "Au", "Au", "Au", "Au", "Au", "Au", "Au", "Au", "Au", "Au", "Au", "Au", "Au", "Au", "Au", "Au", "Au", "Au", "Au", "Au", "Au", "Au", "Au"], "cartesian_positions_angstrom": [[-5.204, 8.334, -15.456], [1.319, 7.139, -15.507], [-2.493, 9.479, -15.282], [-1.356, 5.966, -15.262], [-3.418, 2.52, -15.197], [-4.265, 5.208, -15.168], [-0.229, 3.34, -15.044], [-7.466, 4.398, -15.034], [-3.209, 7.303, -13.652], [-0.637, 8.158, -13.646], [-5.624, 3.795, -13.096], [-2.066, 3.91, -13.103], [1.674, 3.63, -12.97], [2.177, 7.895, -12.994], [-7.49, 3.861, -11.583], [-0.208, 3.824, -11.581], [-4.125, 7.661, -11.522], [0.288, 7.716, -11.532], [-3.841, 3.849, -11.518], [-0.009, 5.764, -10.266], [-3.837, 9.618, -10.262], [0.001, 1.919, -10.211], [-3.872, 5.768, -10.18], [-3.818, 1.921, -10.192], [1.923, 5.769, -8.883], [-1.915, 5.798, -8.862], [-1.926, 9.586, -8.866], [-5.79, 5.783, -8.822], [-1.903, 1.905, -8.825], [-1.909, 3.858, -7.501], [-5.781, 3.832, -7.5], [1.916, 7.675, -7.483], [1.93, 3.863, -7.484], [-1.922, 7.694, -7.475], [0.0, 7.69, -6.117], [-3.845, 3.846, -6.138], [-3.846, 7.696, -6.118], [-7.695, 3.839, -6.123], [0.004, 3.853, -6.123], [0.0, 9.616, -4.76], [-3.846, 5.77, -4.76], [-3.846, 9.616, -4.76], [0.0, 1.923, -4.76], [0.0, 5.77, -4.76], [1.923, 5.77, -3.4], [-1.923, 1.923, -3.4], [-1.923, 5.77, -3.4], [-1.923, 9.616, -3.4], [-5.77, 5.77, -3.4], [1.923, 7.693, -2.04], [-1.923, 3.846, -2.04], [-1.923, 7.693, -2.04], [-5.77, 3.846, -2.04], [-5.77, 7.693, -2.04], [-3.846, 7.693, -0.68], [-7.693, 3.846, -0.68], [0.0, 3.846, -0.68], [0.0, 7.693, -0.68], [-3.846, 3.846, -0.68], [-3.846, 9.616, 0.68], [0.0, 1.923, 0.68], [0.0, 5.77, 0.68], [0.0, 9.616, 0.68], [-3.846, 5.77, 0.68], [-1.923, 5.77, 2.04], [-1.923, 9.616, 2.04], [-5.77, 5.77, 2.04], [1.923, 5.77, 2.04], [-1.923, 1.923, 2.04], [-1.923, 7.693, 3.4], [-5.77, 3.846, 3.4], [-5.77, 7.693, 3.4], [1.923, 7.693, 3.4], [-1.923, 3.846, 3.4], [0.0, 3.846, 4.76], [0.0, 7.693, 4.76], [-3.846, 3.846, 4.76], [-3.846, 7.693, 4.76], [-3.846, 11.539, 4.76], [-0.022, 5.773, 6.126], [-0.01, 9.62, 6.124], [-3.84, 5.765, 6.123], [-3.828, 9.613, 6.126], [-0.001, 1.924, 6.146], [1.921, 5.765, 7.444], [-5.746, 5.758, 7.497], [-1.95, 1.932, 7.498], [-1.941, 5.775, 7.517], [-1.909, 9.606, 7.518], [-5.75, 7.71, 8.818], [1.895, 7.669, 8.815], [-5.762, 3.84, 8.892], [-1.936, 3.85, 8.892], [-1.926, 7.692, 8.908], [-0.041, 0.083, 10.159], [0.034, 3.76, 10.158], [-3.873, 7.825, 10.221], [0.022, 7.554, 10.217], [-3.852, 3.839, 10.278], [0.24, 9.489, 11.616], [-4.076, 5.892, 11.62], [-3.979, 9.769, 11.633], [0.133, 5.61, 11.632], [-0.016, 1.919, 11.685], [-3.83, 3.855, 13.04], [0.156, 7.441, 13.599], [-1.705, 9.666, 13.65], [-3.974, 7.943, 13.623], [-2.128, 5.701, 13.67], [0.916, 3.775, 13.605], [2.951, 7.75, 13.609], [-5.931, 4.815, 13.82], [-1.762, 2.856, 13.845], [-0.006, 1.898, 15.827], [-3.077, 10.534, 15.833], [-3.88, 3.81, 15.72], [1.053, 8.74, 15.812], [1.952, 5.761, 15.346], [-4.881, 6.576, 15.798], [-1.887, 7.693, 15.647], [-0.688, 4.819, 15.81], [2.851, 7.633, 17.721], [-3.847, 8.503, 17.602], [-0.934, 9.564, 17.668], [0.082, 6.786, 17.631], [1.016, 3.792, 17.73], [-5.843, 4.754, 17.757], [-2.816, 5.792, 17.593], [-1.933, 2.955, 17.687], [1.966, 5.652, 19.57], [-4.772, 6.78, 19.683], [-1.86, 7.578, 19.675], [-0.939, 4.896, 19.549], [-0.13, 1.955, 19.638], [-2.903, 10.362, 19.485], [-3.812, 3.961, 19.485], [1.06, 8.583, 19.656]]}}, {"contact_face": "(110)", "contact_strains_percent": [4.3, -1.7], "area_angstrom2": 74.0, "formula": "Au51Si90", "electron_barrier_eV": 0.68, "hole_barrier_eV": 0.44, "interface_energy_J_per_m2": 0.57, "k_mesh": [4, 4, 1], "largest_force_eV_per_angstrom": 0.083, "relaxation_settled": true, "thickest_mixed_layer_angstrom": 0.8, "contact_atoms": 51, "contact_atoms_over_3.6_angstrom_from_the_semiconductors": 29, "structure_from_the_learned_potential": {"lattice_angstrom": [[3.846, 7.693, 0.0], [-7.693, 3.846, 0.0], [0.862, -5.246, 37.068]], "species": ["Au", "Au", "Au", "Au", "Au", "Au", "Au", "Au", "Au", "Au", "Au", "Au", "Au", "Au", "Au", "Au", "Si", "Au", "Si", "Si", "Si", "Si", "Si", "Si", "Si", "Si", "Si", "Si", "Si", "Si", "Si", "Si", "Si", "Si", "Si", "Si", "Si", "Si", "Si", "Si", "Si", "Si", "Si", "Si", "Si", "Si", "Si", "Si", "Si", "Si", "Si", "Si", "Si", "Si", "Si", "Si", "Si", "Si", "Si", "Si", "Si", "Si", "Si", "Si", "Si", "Si", "Si", "Si", "Si", "Si", "Si", "Si", "Si", "Si", "Si", "Si", "Si", "Si", "Si", "Si", "Si", "Si", "Si", "Si", "Si", "Si", "Si", "Si", "Si", "Si", "Si", "Si", "Si", "Si", "Si", "Si", "Si", "Si", "Si", "Si", "Si", "Si", "Si", "Si", "Si", "Au", "Si", "Si", "Au", "Au", "Au", "Au", "Au", "Au", "Au", "Au", "Au", "Au", "Au", "Au", "Au", "Au", "Au", "Au", "Au", "Au", "Au", "Au", "Au", "Au", "Au", "Au", "Au", "Au", "Au", "Au", "Au", "Au", "Au", "Au", "Au"], "cartesian_positions_angstrom": [[-1.221, 6.376, -17.145], [-5.747, 3.902, -17.103], [1.347, 5.154, -17.058], [-3.221, 2.524, -17.031], [-0.543, 1.386, -17.024], [-3.826, 7.702, -16.992], [-3.714, 5.168, -15.733], [-1.001, 3.926, -15.728], [-1.517, 8.678, -15.606], [-3.861, 10.358, -15.585], [1.16, 7.737, -15.566], [-6.07, 6.587, -15.323], [-1.574, 6.147, -14.237], [1.663, 5.382, -14.181], [-3.745, 2.809, -14.116], [-1.006, 1.786, -13.996], [-2.34, 10.097, -13.719], [-5.812, 4.744, -13.059], [-1.738, 4.04, -13.027], [1.818, 7.492, -13.002], [-5.761, 7.241, -12.865], [-1.978, 7.954, -12.776], [-3.768, 3.91, -11.725], [3.815, 7.681, -11.716], [-0.002, 7.752, -11.528], [0.046, 3.806, -11.522], [-3.896, 7.664, -11.506], [-3.817, 2.022, -10.248], [-3.856, 9.647, -10.246], [-0.042, 1.857, -10.212], [-3.817, 5.738, -10.202], [0.008, 5.782, -10.205], [-1.914, 9.641, -8.891], [-5.777, 5.737, -8.875], [1.931, 5.802, -8.85], [-1.935, 1.938, -8.827], [-1.904, 5.755, -8.832], [-5.76, 7.688, -7.521], [-1.92, 7.71, -7.511], [-5.773, 3.841, -7.485], [1.906, 7.705, -7.471], [-1.906, 3.85, -7.46], [-0.013, 7.694, -6.12], [-3.847, 3.845, -6.121], [-3.845, 7.694, -6.139], [-7.697, 3.848, -6.122], [0.023, 3.846, -6.123], [0.0, 9.616, -4.76], [-3.846, 5.77, -4.76], [-3.846, 9.616, -4.76], [0.0, 1.923, -4.76], [0.0, 5.77, -4.76], [1.923, 5.77, -3.4], [-1.923, 1.923, -3.4], [-1.923, 5.77, -3.4], [-1.923, 9.616, -3.4], [-5.77, 5.77, -3.4], [1.923, 7.693, -2.04], [-1.923, 3.846, -2.04], [-1.923, 7.693, -2.04], [-5.77, 3.846, -2.04], [-5.77, 7.693, -2.04], [-3.846, 7.693, -0.68], [-7.693, 3.846, -0.68], [0.0, 3.846, -0.68], [0.0, 7.693, -0.68], [-3.846, 3.846, -0.68], [-3.846, 9.616, 0.68], [0.0, 1.923, 0.68], [0.0, 5.77, 0.68], [0.0, 9.616, 0.68], [-3.846, 5.77, 0.68], [-1.923, 5.77, 2.04], [-1.923, 9.616, 2.04], [-5.77, 5.77, 2.04], [1.923, 5.77, 2.04], [-1.923, 1.923, 2.04], [-1.923, 7.693, 3.4], [-5.77, 3.846, 3.4], [-5.77, 7.693, 3.4], [1.923, 7.693, 3.4], [-1.923, 3.846, 3.4], [0.0, 3.846, 4.76], [0.0, 7.693, 4.76], [-3.846, 3.846, 4.76], [-3.846, 7.693, 4.76], [-3.846, 11.539, 4.76], [-0.035, 5.777, 6.106], [0.017, 9.602, 6.108], [-3.838, 5.782, 6.154], [-3.854, 9.597, 6.144], [0.005, 1.934, 6.12], [-1.917, 1.921, 7.477], [1.863, 5.722, 7.462], [-1.89, 9.575, 7.481], [-5.778, 5.78, 7.504], [-1.91, 5.84, 7.544], [-5.8, 3.81, 8.783], [-1.934, 3.869, 8.811], [1.961, 7.647, 8.807], [1.844, 3.842, 8.92], [-1.853, 7.741, 9.008], [-3.886, 4.052, 10.081], [-3.825, 11.01, 10.099], [-0.107, 3.571, 10.248], [-3.948, 8.514, 10.258], [0.18, 7.858, 10.319], [-4.16, 6.211, 11.023], [0.935, 5.576, 11.171], [-0.119, 1.453, 11.416], [-3.632, 2.24, 11.56], [-1.84, 6.996, 11.605], [-3.899, 10.324, 12.525], [-0.589, 3.795, 12.801], [-3.238, 4.749, 12.821], [0.979, 7.697, 12.891], [-5.63, 6.374, 12.912], [-3.43, 7.837, 13.952], [-5.519, 3.665, 14.147], [1.621, 5.114, 14.143], [-1.103, 6.258, 14.232], [-0.351, 1.168, 14.228], [-2.925, 2.423, 14.323], [1.223, 7.566, 15.68], [-0.675, 3.739, 15.669], [-1.334, 8.856, 15.59], [-3.29, 5.025, 15.686], [-3.865, 10.157, 15.547], [-5.812, 6.336, 15.701], [-1.032, 6.301, 17.088], [-2.957, 2.438, 17.171], [-3.558, 7.598, 17.036], [-5.488, 3.744, 17.099], [1.565, 5.014, 17.094], [-0.372, 1.16, 17.085], [-3.259, 5.045, 18.608], [-1.332, 8.903, 18.633], [-5.791, 6.328, 18.597], [-3.898, 10.134, 18.477], [-0.708, 3.72, 18.566], [1.214, 7.544, 18.522]]}, "structure_relaxed_in_r2scan": {"lattice_angstrom": [[3.846, 7.693, 0.0], [-7.693, 3.846, 0.0], [0.83, -5.255, 36.993]], "species": ["Au", "Au", "Au", "Au", "Au", "Au", "Au", "Au", "Au", "Au", "Au", "Au", "Au", "Au", "Au", "Au", "Si", "Au", "Si", "Si", "Si", "Si", "Si", "Si", "Si", "Si", "Si", "Si", "Si", "Si", "Si", "Si", "Si", "Si", "Si", "Si", "Si", "Si", "Si", "Si", "Si", "Si", "Si", "Si", "Si", "Si", "Si", "Si", "Si", "Si", "Si", "Si", "Si", "Si", "Si", "Si", "Si", "Si", "Si", "Si", "Si", "Si", "Si", "Si", "Si", "Si", "Si", "Si", "Si", "Si", "Si", "Si", "Si", "Si", "Si", "Si", "Si", "Si", "Si", "Si", "Si", "Si", "Si", "Si", "Si", "Si", "Si", "Si", "Si", "Si", "Si", "Si", "Si", "Si", "Si", "Si", "Si", "Si", "Si", "Si", "Si", "Si", "Si", "Si", "Si", "Au", "Si", "Si", "Au", "Au", "Au", "Au", "Au", "Au", "Au", "Au", "Au", "Au", "Au", "Au", "Au", "Au", "Au", "Au", "Au", "Au", "Au", "Au", "Au", "Au", "Au", "Au", "Au", "Au", "Au", "Au", "Au", "Au", "Au", "Au", "Au"], "cartesian_positions_angstrom": [[-1.194, 6.415, -17.153], [-5.712, 3.923, -17.071], [1.367, 5.142, -17.058], [-3.196, 2.546, -16.988], [-0.51, 1.38, -16.998], [-3.809, 7.739, -16.946], [-3.646, 5.211, -15.778], [-0.937, 3.963, -15.788], [-1.472, 8.691, -15.592], [-3.85, 10.336, -15.578], [1.17, 7.689, -15.633], [-6.07, 6.542, -15.306], [-1.539, 6.14, -14.21], [1.634, 5.402, -14.158], [-3.875, 2.962, -14.091], [-1.287, 1.861, -14.103], [-2.39, 10.061, -13.68], [-5.841, 4.736, -13.028], [-1.699, 4.042, -12.989], [1.815, 7.525, -12.998], [-5.769, 7.241, -12.868], [-1.983, 7.937, -12.732], [-3.715, 3.885, -11.688], [3.799, 7.654, -11.689], [-0.002, 7.742, -11.522], [0.067, 3.817, -11.498], [-3.912, 7.651, -11.506], [-3.811, 1.996, -10.234], [-3.857, 9.627, -10.231], [-0.045, 1.856, -10.206], [-3.834, 5.731, -10.199], [0.016, 5.782, -10.198], [-1.912, 9.63, -8.884], [-5.786, 5.73, -8.87], [1.932, 5.797, -8.839], [-1.932, 1.93, -8.814], [-1.907, 5.749, -8.838], [-5.761, 7.682, -7.516], [-1.92, 7.701, -7.508], [-5.775, 3.834, -7.482], [1.908, 7.698, -7.464], [-1.908, 3.849, -7.461], [-0.013, 7.692, -6.118], [-3.848, 3.845, -6.122], [-3.843, 7.693, -6.138], [-7.696, 3.847, -6.119], [0.021, 3.845, -6.123], [0.0, 9.616, -4.76], [-3.846, 5.77, -4.76], [-3.846, 9.616, -4.76], [0.0, 1.923, -4.76], [0.0, 5.77, -4.76], [1.923, 5.77, -3.4], [-1.923, 1.923, -3.4], [-1.923, 5.77, -3.4], [-1.923, 9.616, -3.4], [-5.77, 5.77, -3.4], [1.923, 7.693, -2.04], [-1.923, 3.846, -2.04], [-1.923, 7.693, -2.04], [-5.77, 3.846, -2.04], [-5.77, 7.693, -2.04], [-3.846, 7.693, -0.68], [-7.693, 3.846, -0.68], [0.0, 3.846, -0.68], [0.0, 7.693, -0.68], [-3.846, 3.846, -0.68], [-3.846, 9.616, 0.68], [0.0, 1.923, 0.68], [0.0, 5.77, 0.68], [0.0, 9.616, 0.68], [-3.846, 5.77, 0.68], [-1.923, 5.77, 2.04], [-1.923, 9.616, 2.04], [-5.77, 5.77, 2.04], [1.923, 5.77, 2.04], [-1.923, 1.923, 2.04], [-1.923, 7.693, 3.4], [-5.77, 3.846, 3.4], [-5.77, 7.693, 3.4], [1.923, 7.693, 3.4], [-1.923, 3.846, 3.4], [0.0, 3.846, 4.76], [0.0, 7.693, 4.76], [-3.846, 3.846, 4.76], [-3.846, 7.693, 4.76], [-3.846, 11.539, 4.76], [-0.03, 5.776, 6.106], [0.013, 9.599, 6.111], [-3.826, 5.778, 6.149], [-3.863, 9.597, 6.143], [0.01, 1.936, 6.115], [-1.91, 1.925, 7.47], [1.862, 5.72, 7.469], [-1.902, 9.571, 7.479], [-5.768, 5.771, 7.487], [-1.902, 5.834, 7.547], [-5.804, 3.807, 8.772], [-1.934, 3.866, 8.815], [1.983, 7.665, 8.794], [1.858, 3.814, 8.908], [-1.8, 7.738, 8.999], [-3.896, 4.053, 10.055], [-3.821, 11.025, 10.094], [-0.089, 3.597, 10.23], [-3.963, 8.51, 10.258], [0.212, 7.908, 10.292], [-4.207, 6.186, 11.02], [0.652, 5.656, 11.254], [-0.098, 1.489, 11.392], [-3.653, 2.265, 11.581], [-1.912, 7.013, 11.543], [-3.881, 10.331, 12.51], [-0.579, 3.771, 12.885], [-3.207, 4.787, 12.866], [1.042, 7.738, 12.925], [-5.619, 6.357, 12.957], [-3.384, 7.906, 13.893], [-5.495, 3.639, 14.107], [1.648, 5.107, 14.124], [-1.104, 6.302, 14.225], [-0.326, 1.142, 14.208], [-2.888, 2.45, 14.367], [1.227, 7.556, 15.671], [-0.657, 3.758, 15.679], [-1.312, 8.86, 15.596], [-3.287, 5.029, 15.709], [-3.855, 10.154, 15.521], [-5.821, 6.308, 15.719], [-1.033, 6.315, 17.068], [-2.95, 2.447, 17.173], [-3.568, 7.6, 16.958], [-5.503, 3.722, 17.064], [1.565, 5.012, 17.072], [-0.374, 1.167, 17.044], [-3.268, 5.05, 18.567], [-1.341, 8.889, 18.599], [-5.79, 6.334, 18.541], [-3.904, 10.116, 18.393], [-0.702, 3.759, 18.515], [1.224, 7.551, 18.455]]}}], "run_times": ["structure search with the learned potential PET-MAD, 7 runs (78 to 176 atoms): 276 to 869 s each on 16 vCPUs (AMD EPYC, Intel Xeon).", "r²SCAN relaxation in our DFT code, 4 runs (137 to 176 atoms): 206 to 585 s each on 16 vCPUs (AMD EPYC).", "r²SCAN single point in our DFT code (176 atoms): 596 s on 16 vCPUs (AMD EPYC).", "r²SCAN single point in our DFT code, 3 runs (137 to 166 atoms): 199 to 672 s each on 16 vCPUs (AMD EPYC, Intel Xeon)."]}